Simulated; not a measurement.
{"series": "Core levels after adsorption of NMe3 on the metals, nitrides and oxides that meet in selective deposition", "what_changes": "the surface", "about": "These values are gathered from the members' own records, and the series may have further members that aren't given here. A pair of members is compared in the methods that have both. The methods disagree on it if two put it in opposite orders, each by more than any stated margin, and it's otherwise too close to tell if one is within that margin. Signs are counted likewise. A percentage is null where the mean size is within the margin. Agreement between methods doesn't show that they're right.", "quantities": [{"quantity": "N 1s binding energy from the Fermi level, in eV", "methods_and_checks": ["Plane-wave PAW DFT in VASP 6.6.1, as the difference of total energies with and without a core hole, corrected on a surface for the hole's periodic images. Each functional takes the same structure, which r²SCAN+rVV10 in our DFT code relaxed, mostly from a learned potential's proposal. Each element's binding energies are tied to one measured line, so the functionals' agreement on their size shows little, and it's their changes between members that test them. The runs have a frozen core, and on our test molecules r²SCAN's 2p shifts of Al, Si, P and S were on average 6 to 7% larger than all-electron PySCF's, by up to 0.6 eV, and some metals' were off by as large a share or more. A small shift whose initial- and final-state parts nearly cancel can be off by a larger one. A member with unlike atoms of an element gives the sort that its note names. Unless the quantity names an element, that atom can be of another element from one member to the next, as the one that binds comes first. Outside metals each face has its own zero, its vacuum level, so a change of binding energy between faces includes that of their potentials, and spectra wouldn't show it as it stands. Members can differ in their site and coverage, and their own records have the known errors."], "members": [{"member": "bare Cu(111)", "note": "1s of N in NMe3, bonded to 3 C, and to Cu of the surface; its sort is unchecked against measurements", "r²SCAN": 399.95, "RPBE": 400.01, "PBEsol": 400.03}, {"member": "bare Co(0001)", "note": "1s of N in NMe3, bonded to 3 C, and to Co of the surface; its sort is unchecked against measurements", "r²SCAN": 399.93, "RPBE": 400.02, "PBEsol": 400.06}, {"member": "bare Ru(0001)", "note": "1s of N in NMe3, bonded to 3 C, and to Ru of the surface; its sort is unchecked against measurements", "r²SCAN": 400.14, "RPBE": 400.16, "PBEsol": 400.21}, {"member": "Ru(0001), with a quarter layer of O in hcp hollows (2×2)", "note": "1s of N in NMe3, bonded to 3 C, and to Ru of the surface; its sort is unchecked against measurements", "r²SCAN": 399.75, "RPBE": 399.81, "PBEsol": 399.88}, {"member": "bare Mo(110)", "note": "1s of N in NMe3, bonded to 3 C, and to Mo of the surface; its sort is unchecked against measurements", "r²SCAN": 400.38, "RPBE": 400.39, "PBEsol": 400.46}, {"member": "Mo(110), with half a layer of O in threefold hollows (2×1)", "note": "1s of N in NMe3, bonded to 3 C, and to Mo of the surface; its sort is unchecked against measurements", "r²SCAN": 399.65, "RPBE": 399.72, "PBEsol": 399.78}, {"member": "bare W(110)", "note": "1s of N in NMe3, bonded to 3 C, and to W of the surface; its sort is unchecked against measurements", "r²SCAN": 400.32, "RPBE": 400.36, "PBEsol": 400.44}, {"member": "bare TiN(100)", "note": "1s of N in NMe3, bonded to 3 C, and to Ti of the surface; its own record has a doubt; its sort is unchecked against measurements. With a hole in every cell the work function is under 2 eV, so the species probably draws too many electrons.", "r²SCAN": 401.47, "RPBE": 401.37, "PBEsol": 401.41}, {"member": "TiN(111), with a full layer of O in the places of the next N, and H on one O in three", "note": "1s of N in NMe3 (which has no bond to the surface), bonded to H and 3 C; its own record has a doubt; its sort is unchecked against measurements. With a hole in every cell the work function is under 2 eV, so the species probably draws too many electrons.", "r²SCAN": 402.74, "RPBE": 402.62, "PBEsol": 402.67}], "agreement": {"margin": 0.1, "all methods": {"on_each_member's_sign": {"agree": 9, "disagree": 0}, "on_each_pair's_order": {"agree": 33, "disagree": 0, "too_close_to_tell": 3}}, "RPBE against r²SCAN": {"on_each_member's_sign": {"agree": 9, "disagree": 0}, "on_each_pair's_order": {"agree": 33, "disagree": 0, "too_close_to_tell": 3}, "mean_difference": 0.0144, "mean_absolute_difference_as_percent_of_the_mean_size": 0.0, "mean_absolute_difference_in_changes_between_members_as_percent_of_their_mean_size": 7.9}, "PBEsol against r²SCAN": {"on_each_member's_sign": {"agree": 9, "disagree": 0}, "on_each_pair's_order": {"agree": 33, "disagree": 0, "too_close_to_tell": 3}, "mean_difference": 0.0678, "mean_absolute_difference_as_percent_of_the_mean_size": 0.0, "mean_absolute_difference_in_changes_between_members_as_percent_of_their_mean_size": 8.1}}}, {"quantity": "shift from free NMe3's N bonded to 3 C, in eV", "methods_and_checks": ["Plane-wave PAW DFT in VASP 6.6.1, as the difference of total energies with and without a core hole, corrected on a surface for the hole's periodic images. Each functional takes the same structure, which r²SCAN+rVV10 in our DFT code relaxed, mostly from a learned potential's proposal. Each element's binding energies are tied to one measured line, so the functionals' agreement on their size shows little, and it's their changes between members that test them. The runs have a frozen core, and on our test molecules r²SCAN's 2p shifts of Al, Si, P and S were on average 6 to 7% larger than all-electron PySCF's, by up to 0.6 eV, and some metals' were off by as large a share or more. A small shift whose initial- and final-state parts nearly cancel can be off by a larger one. A member with unlike atoms of an element gives the sort that its note names. Unless the quantity names an element, that atom can be of another element from one member to the next, as the one that binds comes first. Outside metals each face has its own zero, its vacuum level, so a change of binding energy between faces includes that of their potentials, and spectra wouldn't show it as it stands. Members can differ in their site and coverage, and their own records have the known errors."], "members": [{"member": "bare Cu(111)", "note": "1s of N in NMe3, bonded to 3 C, and to Cu of the surface; counted from free NMe3's N bonded to 3 C; its sort is unchecked against measurements", "r²SCAN": 0.06, "RPBE": -0.12, "PBEsol": 0.03}, {"member": "bare Co(0001)", "note": "1s of N in NMe3, bonded to 3 C, and to Co of the surface; counted from free NMe3's N bonded to 3 C; its sort is unchecked against measurements", "r²SCAN": 0.2, "RPBE": 0.07, "PBEsol": 0.25}, {"member": "bare Ru(0001)", "note": "1s of N in NMe3, bonded to 3 C, and to Ru of the surface; counted from free NMe3's N bonded to 3 C; its sort is unchecked against measurements", "r²SCAN": 0.44, "RPBE": 0.29, "PBEsol": 0.47}, {"member": "Ru(0001), with a quarter layer of O in hcp hollows (2×2)", "note": "1s of N in NMe3, bonded to 3 C, and to Ru of the surface; counted from free NMe3's N bonded to 3 C; its sort is unchecked against measurements", "r²SCAN": 0.21, "RPBE": 0.1, "PBEsol": 0.27}, {"member": "bare Mo(110)", "note": "1s of N in NMe3, bonded to 3 C, and to Mo of the surface; counted from free NMe3's N bonded to 3 C; its sort is unchecked against measurements", "r²SCAN": 0.26, "RPBE": 0.09, "PBEsol": 0.28}, {"member": "Mo(110), with half a layer of O in threefold hollows (2×1)", "note": "1s of N in NMe3, bonded to 3 C, and to Mo of the surface; counted from free NMe3's N bonded to 3 C; its sort is unchecked against measurements", "r²SCAN": 0.0, "RPBE": -0.12, "PBEsol": 0.02}, {"member": "bare W(110)", "note": "1s of N in NMe3, bonded to 3 C, and to W of the surface; counted from free NMe3's N bonded to 3 C; its sort is unchecked against measurements", "r²SCAN": 0.48, "RPBE": 0.31, "PBEsol": 0.44}, {"member": "bare TiN(100)", "note": "1s of N in NMe3, bonded to 3 C, and to Ti of the surface; counted from free NMe3's N bonded to 3 C; its own record has a doubt; its sort is unchecked against measurements. With a hole in every cell the work function is under 2 eV, so the species probably draws too many electrons.", "r²SCAN": -0.57, "RPBE": -0.75, "PBEsol": -0.6}, {"member": "TiN(111), with a full layer of O in the places of the next N, and H on one O in three", "note": "1s of N in NMe3 (which has no bond to the surface), bonded to H and 3 C; counted from free NMe3's N bonded to 3 C; its own record has a doubt; its sort is unchecked against measurements. With a hole in every cell the work function is under 2 eV, so the species probably draws too many electrons.", "r²SCAN": 1.47, "RPBE": 1.23, "PBEsol": 1.32}, {"member": "hydroxylated monoclinic HfO₂(-111), with 2.3 terminal OH and 2.3 bridging OH per nm²", "note": "1s of N in NMe3, bonded to 3 C, and to Hf of the surface; counted from free NMe3's N bonded to 3 C; its sort is unchecked against measurements", "r²SCAN": 0.07, "HSE06": 0.1, "PBEsol": 0.01}, {"member": "amorphous SiO₂ with 4.1 OH per nm²", "note": "1s of N in NMe3 (which has no bond to the surface), bonded to 3 C; counted from free NMe3's N bonded to 3 C; its sort is unchecked against measurements", "r²SCAN": 1.15, "HSE06": 1.18, "PBEsol": 1.13}, {"member": "α-cristobalite SiO₂(101) with 4.9 single silanols per nm²", "note": "1s of N in NMe3 (which has no bond to the surface), bonded to 3 C; counted from free NMe3's N bonded to 3 C; its sort is unchecked against measurements", "r²SCAN": 0.86, "HSE06": 0.86, "PBEsol": 0.84}], "agreement": {"margin": 0.1, "all methods": {"on_each_member's_sign": {"agree": 6, "disagree": 0, "too_close_to_tell": 6}, "on_each_pair's_order": {"agree": 59, "disagree": 0, "too_close_to_tell": 7}}, "PBEsol against r²SCAN": {"on_each_member's_sign": {"agree": 9, "disagree": 0, "too_close_to_tell": 3}, "on_each_pair's_order": {"agree": 59, "disagree": 0, "too_close_to_tell": 7}, "mean_difference": -0.0142, "mean_absolute_difference_as_percent_of_the_mean_size": 9.2, "mean_absolute_difference_in_changes_between_members_as_percent_of_their_mean_size": 10.2}, "RPBE against r²SCAN": {"on_each_member's_sign": {"agree": 4, "disagree": 0, "too_close_to_tell": 5}, "on_each_pair's_order": {"agree": 31, "disagree": 0, "too_close_to_tell": 5}, "mean_difference": -0.161, "mean_absolute_difference_as_percent_of_the_mean_size": 39.3, "mean_absolute_difference_in_changes_between_members_as_percent_of_their_mean_size": 7.9}, "HSE06 against r²SCAN": {"on_each_member's_sign": {"agree": 2, "disagree": 0, "too_close_to_tell": 1}, "on_each_pair's_order": {"agree": 3, "disagree": 0}, "mean_difference": 0.02, "mean_absolute_difference_as_percent_of_the_mean_size": 2.9, "mean_absolute_difference_in_changes_between_members_as_percent_of_their_mean_size": 2.8}}}, {"quantity": "C 1s binding energy from the Fermi level, in eV", "methods_and_checks": ["Plane-wave PAW DFT in VASP 6.6.1, as the difference of total energies with and without a core hole, corrected on a surface for the hole's periodic images. Each functional takes the same structure, which r²SCAN+rVV10 in our DFT code relaxed, mostly from a learned potential's proposal. Each element's binding energies are tied to one measured line, so the functionals' agreement on their size shows little, and it's their changes between members that test them. The runs have a frozen core, and on our test molecules r²SCAN's 2p shifts of Al, Si, P and S were on average 6 to 7% larger than all-electron PySCF's, by up to 0.6 eV, and some metals' were off by as large a share or more. A small shift whose initial- and final-state parts nearly cancel can be off by a larger one. A member with unlike atoms of an element gives the sort that its note names. Unless the quantity names an element, that atom can be of another element from one member to the next, as the one that binds comes first. Outside metals each face has its own zero, its vacuum level, so a change of binding energy between faces includes that of their potentials, and spectra wouldn't show it as it stands. Members can differ in their site and coverage, and their own records have the known errors."], "members": [{"member": "bare Cu(111)", "note": "1s of C in NMe3, bonded to 3 H and N; its sort is unchecked against measurements", "r²SCAN": 285.7, "RPBE": 285.7, "PBEsol": 285.58}, {"member": "bare Co(0001)", "note": "1s of C in NMe3, bonded to 3 H and N; its sort is unchecked against measurements", "r²SCAN": 285.59, "RPBE": 285.61, "PBEsol": 285.5}, {"member": "bare Ru(0001)", "note": "1s of C in NMe3, bonded to 3 H and N; its sort is unchecked against measurements", "r²SCAN": 285.54, "RPBE": 285.49, "PBEsol": 285.39}, {"member": "Ru(0001), with a quarter layer of O in hcp hollows (2×2)", "note": "1s of C in NMe3, bonded to 3 H and N; its sort is unchecked against measurements", "r²SCAN": 285.31, "RPBE": 285.33, "PBEsol": 285.23}, {"member": "bare Mo(110)", "note": "1s of C in NMe3, bonded to 3 H and N; its sort is unchecked against measurements", "r²SCAN": 285.82, "RPBE": 285.77, "PBEsol": 285.69}, {"member": "Mo(110), with half a layer of O in threefold hollows (2×1)", "note": "1s of C in NMe3, bonded to 3 H and N; its sort is unchecked against measurements", "r²SCAN": 285.5, "RPBE": 285.52, "PBEsol": 285.43}, {"member": "bare W(110)", "note": "1s of C in NMe3, bonded to 3 H and N; its sort is unchecked against measurements", "r²SCAN": 285.68, "RPBE": 285.67, "PBEsol": 285.6}, {"member": "bare TiN(100)", "note": "1s of C in NMe3, bonded to 3 H and N; its own record has a doubt; its sort is unchecked against measurements. With a hole in every cell the work function is under 2 eV, so the species probably draws too many electrons.", "r²SCAN": 287.1, "RPBE": 286.96, "PBEsol": 286.88}, {"member": "TiN(111), with a full layer of O in the places of the next N, and H on one O in three", "note": "1s of C in NMe3 (which has no bond to the surface), bonded to 3 H and N; its own record has a doubt; its sort is unchecked against measurements. With a hole in every cell the work function is under 2 eV, so the species probably draws too many electrons.", "r²SCAN": 287.68, "RPBE": 287.5, "PBEsol": 287.49}], "agreement": {"margin": 0.1, "all methods": {"on_each_member's_sign": {"agree": 9, "disagree": 0}, "on_each_pair's_order": {"agree": 28, "disagree": 0, "too_close_to_tell": 8}}, "RPBE against r²SCAN": {"on_each_member's_sign": {"agree": 9, "disagree": 0}, "on_each_pair's_order": {"agree": 28, "disagree": 0, "too_close_to_tell": 8}, "mean_difference": -0.0411, "mean_absolute_difference_as_percent_of_the_mean_size": 0.0, "mean_absolute_difference_in_changes_between_members_as_percent_of_their_mean_size": 9.8}, "PBEsol against r²SCAN": {"on_each_member's_sign": {"agree": 9, "disagree": 0}, "on_each_pair's_order": {"agree": 29, "disagree": 0, "too_close_to_tell": 7}, "mean_difference": -0.126, "mean_absolute_difference_as_percent_of_the_mean_size": 0.0, "mean_absolute_difference_in_changes_between_members_as_percent_of_their_mean_size": 7.4}}}, {"quantity": "shift from free NMe3's C bonded to 3 H and N, in eV", "methods_and_checks": ["Plane-wave PAW DFT in VASP 6.6.1, as the difference of total energies with and without a core hole, corrected on a surface for the hole's periodic images. Each functional takes the same structure, which r²SCAN+rVV10 in our DFT code relaxed, mostly from a learned potential's proposal. Each element's binding energies are tied to one measured line, so the functionals' agreement on their size shows little, and it's their changes between members that test them. The runs have a frozen core, and on our test molecules r²SCAN's 2p shifts of Al, Si, P and S were on average 6 to 7% larger than all-electron PySCF's, by up to 0.6 eV, and some metals' were off by as large a share or more. A small shift whose initial- and final-state parts nearly cancel can be off by a larger one. A member with unlike atoms of an element gives the sort that its note names. Unless the quantity names an element, that atom can be of another element from one member to the next, as the one that binds comes first. Outside metals each face has its own zero, its vacuum level, so a change of binding energy between faces includes that of their potentials, and spectra wouldn't show it as it stands. Members can differ in their site and coverage, and their own records have the known errors."], "members": [{"member": "bare Cu(111)", "note": "1s of C in NMe3, bonded to 3 H and N; counted from free NMe3's C bonded to 3 H and N; its sort is unchecked against measurements", "r²SCAN": -0.72, "RPBE": -0.91, "PBEsol": -0.78}, {"member": "bare Co(0001)", "note": "1s of C in NMe3, bonded to 3 H and N; counted from free NMe3's C bonded to 3 H and N; its sort is unchecked against measurements", "r²SCAN": -0.66, "RPBE": -0.82, "PBEsol": -0.68}, {"member": "bare Ru(0001)", "note": "1s of C in NMe3, bonded to 3 H and N; counted from free NMe3's C bonded to 3 H and N; its sort is unchecked against measurements", "r²SCAN": -0.68, "RPBE": -0.86, "PBEsol": -0.72}, {"member": "Ru(0001), with a quarter layer of O in hcp hollows (2×2)", "note": "1s of C in NMe3, bonded to 3 H and N; counted from free NMe3's C bonded to 3 H and N; its sort is unchecked against measurements", "r²SCAN": -0.75, "RPBE": -0.86, "PBEsol": -0.74}, {"member": "bare Mo(110)", "note": "1s of C in NMe3, bonded to 3 H and N; counted from free NMe3's C bonded to 3 H and N; its sort is unchecked against measurements", "r²SCAN": -0.82, "RPBE": -1.01, "PBEsol": -0.85}, {"member": "Mo(110), with half a layer of O in threefold hollows (2×1)", "note": "1s of C in NMe3, bonded to 3 H and N; counted from free NMe3's C bonded to 3 H and N; its sort is unchecked against measurements", "r²SCAN": -0.68, "RPBE": -0.8, "PBEsol": -0.7}, {"member": "bare W(110)", "note": "1s of C in NMe3, bonded to 3 H and N; counted from free NMe3's C bonded to 3 H and N; its sort is unchecked against measurements", "r²SCAN": -0.67, "RPBE": -0.87, "PBEsol": -0.76}, {"member": "bare TiN(100)", "note": "1s of C in NMe3, bonded to 3 H and N; counted from free NMe3's C bonded to 3 H and N; its own record has a doubt; its sort is unchecked against measurements. With a hole in every cell the work function is under 2 eV, so the species probably draws too many electrons.", "r²SCAN": -1.46, "RPBE": -1.64, "PBEsol": -1.5}, {"member": "TiN(111), with a full layer of O in the places of the next N, and H on one O in three", "note": "1s of C in NMe3 (which has no bond to the surface), bonded to 3 H and N; counted from free NMe3's C bonded to 3 H and N; its own record has a doubt; its sort is unchecked against measurements. With a hole in every cell the work function is under 2 eV, so the species probably draws too many electrons.", "r²SCAN": -0.1, "RPBE": -0.37, "PBEsol": -0.24}, {"member": "hydroxylated monoclinic HfO₂(-111), with 2.3 terminal OH and 2.3 bridging OH per nm²", "note": "1s of C in NMe3, bonded to 3 H and N; counted from free NMe3's C bonded to 3 H and N; its sort is unchecked against measurements", "r²SCAN": -0.76, "HSE06": -0.73, "PBEsol": -0.85}, {"member": "amorphous SiO₂ with 4.1 OH per nm²", "note": "1s of C in NMe3 (which has no bond to the surface), bonded to 3 H and N; counted from free NMe3's C bonded to 3 H and N; its sort is unchecked against measurements", "r²SCAN": 0.58, "HSE06": 0.58, "PBEsol": 0.53}, {"member": "α-cristobalite SiO₂(101) with 4.9 single silanols per nm²", "note": "1s of C in NMe3 (which has no bond to the surface), bonded to 3 H and N; counted from free NMe3's C bonded to 3 H and N; its sort is unchecked against measurements", "r²SCAN": 0.33, "HSE06": 0.33, "PBEsol": 0.27}], "agreement": {"margin": 0.1, "all methods": {"on_each_member's_sign": {"agree": 11, "disagree": 0, "too_close_to_tell": 1}, "on_each_pair's_order": {"agree": 41, "disagree": 0, "too_close_to_tell": 25}}, "PBEsol against r²SCAN": {"on_each_member's_sign": {"agree": 11, "disagree": 0, "too_close_to_tell": 1}, "on_each_pair's_order": {"agree": 41, "disagree": 0, "too_close_to_tell": 25}, "mean_difference": -0.0525, "mean_absolute_difference_as_percent_of_the_mean_size": 7.9, "mean_absolute_difference_in_changes_between_members_as_percent_of_their_mean_size": 7.9}, "RPBE against r²SCAN": {"on_each_member's_sign": {"agree": 8, "disagree": 0, "too_close_to_tell": 1}, "on_each_pair's_order": {"agree": 19, "disagree": 0, "too_close_to_tell": 17}, "mean_difference": -0.178, "mean_absolute_difference_as_percent_of_the_mean_size": 24.5, "mean_absolute_difference_in_changes_between_members_as_percent_of_their_mean_size": 15.5}, "HSE06 against r²SCAN": {"on_each_member's_sign": {"agree": 3, "disagree": 0}, "on_each_pair's_order": {"agree": 3, "disagree": 0}, "mean_difference": 0.01, "mean_absolute_difference_as_percent_of_the_mean_size": 1.8, "mean_absolute_difference_in_changes_between_members_as_percent_of_their_mean_size": 2.2}}}, {"quantity": "shift from the substrate's own line, of a surface atom that the species has changed, in eV", "methods_and_checks": ["Plane-wave PAW DFT in VASP 6.6.1, as the difference of total energies with and without a core hole, corrected on a surface for the hole's periodic images. Each functional takes the same structure, which r²SCAN+rVV10 in our DFT code relaxed, mostly from a learned potential's proposal. Each element's binding energies are tied to one measured line, so the functionals' agreement on their size shows little, and it's their changes between members that test them. The runs have a frozen core, and on our test molecules r²SCAN's 2p shifts of Al, Si, P and S were on average 6 to 7% larger than all-electron PySCF's, by up to 0.6 eV, and some metals' were off by as large a share or more. A small shift whose initial- and final-state parts nearly cancel can be off by a larger one. A member with unlike atoms of an element gives the sort that its note names. Unless the quantity names an element, that atom can be of another element from one member to the next, as the one that binds comes first. Outside metals each face has its own zero, its vacuum level, so a change of binding energy between faces includes that of their potentials, and spectra wouldn't show it as it stands. Members can differ in their site and coverage, and their own records have the known errors."], "members": [{"member": "bare Cu(111)", "note": "2p3/2 of surface Cu bonded to 9 Cu, and to N of the species; its sort is unchecked against measurements", "r²SCAN": -0.38, "RPBE": -0.38, "PBEsol": -0.38}, {"member": "bare Co(0001)", "note": "2p3/2 of surface Co bonded to 9 Co, and to N of the species; its own record has a doubt; its sort is unchecked against measurements", "r²SCAN": -0.1, "RPBE": -0.16, "PBEsol": -0.15}, {"member": "bare Ru(0001)", "note": "3d5/2 of surface Ru bonded to 9 Ru, and to N of the species; its sort is unchecked against measurements", "r²SCAN": -0.2, "RPBE": -0.2, "PBEsol": -0.17}, {"member": "Ru(0001), with a quarter layer of O in hcp hollows (2×2)", "note": "3d5/2 of surface Ru bonded to 9 Ru, and to N of the species; its sort is unchecked against measurements", "r²SCAN": -0.38, "RPBE": -0.36, "PBEsol": -0.31}, {"member": "bare Mo(110)", "note": "3d5/2 of surface Mo bonded to 10 Mo, and to N of the species; its sort is unchecked against measurements", "r²SCAN": -0.07, "RPBE": -0.1, "PBEsol": -0.09}, {"member": "Mo(110), with half a layer of O in threefold hollows (2×1)", "note": "3d5/2 of surface Mo bonded to 2 O and 10 Mo, and to N of the species; its sort is unchecked against measurements", "r²SCAN": 0.51, "RPBE": 0.45, "PBEsol": 0.45}, {"member": "bare W(110)", "note": "4f7/2 of surface W bonded to 10 W, and to N of the species; its sort is unchecked against measurements", "r²SCAN": -0.08, "RPBE": -0.08, "PBEsol": -0.07}, {"member": "bare TiN(100)", "note": "2p3/2 of surface Ti bonded to 5 N, and to N of the species; its sort is unchecked against measurements", "r²SCAN": 0.18, "RPBE": 0.14, "PBEsol": 0.15}, {"member": "hydroxylated monoclinic HfO₂(-111), with 2.3 terminal OH and 2.3 bridging OH per nm²", "note": "4f7/2 of surface Hf bonded to 6 O, and to N of the species; its sort is unchecked against measurements", "r²SCAN": -0.14, "HSE06": -0.13, "PBEsol": -0.13}], "agreement": {"margin": 0.1, "all methods": {"on_each_member's_sign": {"agree": 6, "disagree": 0, "too_close_to_tell": 3}, "on_each_pair's_order": {"agree": 25, "disagree": 0, "too_close_to_tell": 11}}, "PBEsol against r²SCAN": {"on_each_member's_sign": {"agree": 6, "disagree": 0, "too_close_to_tell": 3}, "on_each_pair's_order": {"agree": 25, "disagree": 0, "too_close_to_tell": 11}, "mean_difference": -0.00444, "mean_absolute_difference_as_percent_of_the_mean_size": 13.7, "mean_absolute_difference_in_changes_between_members_as_percent_of_their_mean_size": 15.6}, "RPBE against r²SCAN": {"on_each_member's_sign": {"agree": 5, "disagree": 0, "too_close_to_tell": 3}, "on_each_pair's_order": {"agree": 22, "disagree": 0, "too_close_to_tell": 6}, "mean_difference": -0.0212, "mean_absolute_difference_as_percent_of_the_mean_size": 11.1, "mean_absolute_difference_in_changes_between_members_as_percent_of_their_mean_size": 10.7}}}, {"quantity": "N 1s binding energy from the clean face's vacuum level, in eV", "methods_and_checks": ["Plane-wave PAW DFT in VASP 6.6.1, as the difference of total energies with and without a core hole, corrected on a surface for the hole's periodic images. Each functional takes the same structure, which r²SCAN+rVV10 in our DFT code relaxed, mostly from a learned potential's proposal. Each element's binding energies are tied to one measured line, so the functionals' agreement on their size shows little, and it's their changes between members that test them. The runs have a frozen core, and on our test molecules r²SCAN's 2p shifts of Al, Si, P and S were on average 6 to 7% larger than all-electron PySCF's, by up to 0.6 eV, and some metals' were off by as large a share or more. A small shift whose initial- and final-state parts nearly cancel can be off by a larger one. A member with unlike atoms of an element gives the sort that its note names. Unless the quantity names an element, that atom can be of another element from one member to the next, as the one that binds comes first. Outside metals each face has its own zero, its vacuum level, so a change of binding energy between faces includes that of their potentials, and spectra wouldn't show it as it stands. Members can differ in their site and coverage, and their own records have the known errors."], "members": [{"member": "hydroxylated monoclinic HfO₂(-111), with 2.3 terminal OH and 2.3 bridging OH per nm²", "note": "1s of N in NMe3, bonded to 3 C, and to Hf of the surface; its sort is unchecked against measurements", "r²SCAN": 404.82, "HSE06": 404.89, "PBEsol": 404.93}, {"member": "amorphous SiO₂ with 4.1 OH per nm²", "note": "1s of N in NMe3 (which has no bond to the surface), bonded to 3 C; its sort is unchecked against measurements", "r²SCAN": 405.9, "HSE06": 405.96, "PBEsol": 406.04}, {"member": "α-cristobalite SiO₂(101) with 4.9 single silanols per nm²", "note": "1s of N in NMe3 (which has no bond to the surface), bonded to 3 C; its sort is unchecked against measurements", "r²SCAN": 405.62, "HSE06": 405.64, "PBEsol": 405.75}], "agreement": {"margin": 0.1, "all methods": {"on_each_member's_sign": {"agree": 3, "disagree": 0}, "on_each_pair's_order": {"agree": 3, "disagree": 0}}, "HSE06 against r²SCAN": {"on_each_member's_sign": {"agree": 3, "disagree": 0}, "on_each_pair's_order": {"agree": 3, "disagree": 0}, "mean_difference": 0.05, "mean_absolute_difference_as_percent_of_the_mean_size": 0.0, "mean_absolute_difference_in_changes_between_members_as_percent_of_their_mean_size": 4.6}, "PBEsol against r²SCAN": {"on_each_member's_sign": {"agree": 3, "disagree": 0}, "on_each_pair's_order": {"agree": 3, "disagree": 0}, "mean_difference": 0.127, "mean_absolute_difference_as_percent_of_the_mean_size": 0.0, "mean_absolute_difference_in_changes_between_members_as_percent_of_their_mean_size": 2.8}}}, {"quantity": "C 1s binding energy from the clean face's vacuum level, in eV", "methods_and_checks": ["Plane-wave PAW DFT in VASP 6.6.1, as the difference of total energies with and without a core hole, corrected on a surface for the hole's periodic images. Each functional takes the same structure, which r²SCAN+rVV10 in our DFT code relaxed, mostly from a learned potential's proposal. Each element's binding energies are tied to one measured line, so the functionals' agreement on their size shows little, and it's their changes between members that test them. The runs have a frozen core, and on our test molecules r²SCAN's 2p shifts of Al, Si, P and S were on average 6 to 7% larger than all-electron PySCF's, by up to 0.6 eV, and some metals' were off by as large a share or more. A small shift whose initial- and final-state parts nearly cancel can be off by a larger one. A member with unlike atoms of an element gives the sort that its note names. Unless the quantity names an element, that atom can be of another element from one member to the next, as the one that binds comes first. Outside metals each face has its own zero, its vacuum level, so a change of binding energy between faces includes that of their potentials, and spectra wouldn't show it as it stands. Members can differ in their site and coverage, and their own records have the known errors."], "members": [{"member": "hydroxylated monoclinic HfO₂(-111), with 2.3 terminal OH and 2.3 bridging OH per nm²", "note": "1s of C in NMe3, bonded to 3 H and N; its sort is unchecked against measurements", "r²SCAN": 290.51, "HSE06": 290.56, "PBEsol": 290.43}, {"member": "amorphous SiO₂ with 4.1 OH per nm²", "note": "1s of C in NMe3 (which has no bond to the surface), bonded to 3 H and N; its sort is unchecked against measurements", "r²SCAN": 291.85, "HSE06": 291.87, "PBEsol": 291.81}, {"member": "α-cristobalite SiO₂(101) with 4.9 single silanols per nm²", "note": "1s of C in NMe3 (which has no bond to the surface), bonded to 3 H and N; its sort is unchecked against measurements", "r²SCAN": 291.6, "HSE06": 291.61, "PBEsol": 291.55}], "agreement": {"margin": 0.1, "all methods": {"on_each_member's_sign": {"agree": 3, "disagree": 0}, "on_each_pair's_order": {"agree": 3, "disagree": 0}}, "HSE06 against r²SCAN": {"on_each_member's_sign": {"agree": 3, "disagree": 0}, "on_each_pair's_order": {"agree": 3, "disagree": 0}, "mean_difference": 0.0267, "mean_absolute_difference_as_percent_of_the_mean_size": 0.0, "mean_absolute_difference_in_changes_between_members_as_percent_of_their_mean_size": 3.0}, "PBEsol against r²SCAN": {"on_each_member's_sign": {"agree": 3, "disagree": 0}, "on_each_pair's_order": {"agree": 3, "disagree": 0}, "mean_difference": -0.0567, "mean_absolute_difference_as_percent_of_the_mean_size": 0.0, "mean_absolute_difference_in_changes_between_members_as_percent_of_their_mean_size": 3.0}}}]}